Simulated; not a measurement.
{"formula": "K3Ag3As2", "space_group": "R-3m", "property": "point defect", "of": {"defect": "interstitial K"}, "method": {"name": "r²SCAN+rVV10 supercell at one k-point, searched from several starting structures in PBEsol, corrected for its size, and set against HSE06's band edges", "program": "VASP 6.6.1, with our DFT code for the band edges and the permittivity, and pydefect 0.10.1 for the correction"}, "notes": ["Charges from +1 to −1 were calculated, in a supercell of 48 atoms whose images lie 11.5 Å apart. There, at one mean-value k-point, away from Γ, VASP relaxed six defect structures with PBEsol, and then, with r²SCAN+rVV10, the best at each charge that the defect held. A relaxation stops, often at its first step in the second functional, once it is predicted to gain under 4 meV more in the first or 8 meV in the second, and that gain is counted. One that runs out of steps may have up to 50 meV left. The size correction (after Kumagai and Oba) uses a static permittivity of 11.6 to 11.9 by axis.", "Only its likeliest places were calculated, so a lower one may have been missed. Only the nearest neighbours are listed, so longer bonds may be left out.", "The remaining notes are on the crystal's structure and ground state.", "The gap in r²SCAN+rVV10 is typically 20 to 30% too narrow, by our tests."], "values": {"host_band_gap_eV": 1.64, "stable_charges": [1, 0], "transition_levels": [{"charges": "+1/0", "above_valence_band_eV": 1.61, "below_conduction_band_eV": 0.03, "kind": "shallow donor"}], "formation_energy_with_fermi_level_at_valence_band_top_eV": {"+1": 0.71, "0": 2.32}, "formation_energy_with_fermi_level_in_mid_gap_eV": 1.53, "growth_for_these_energies": {"favours_the_defect": "most", "chemical_potentials_from_elements_at_0_K_eV": {"K": -0.51}, "in_equilibrium_with": ["elemental Ag", "solid K₂AgAs from the Materials Project"]}, "opposite_growth": {"chemical_potentials_from_elements_at_0_K_eV": {"K": -0.96}, "in_equilibrium_with": ["elemental Ag", "solid K₂As₃ (structure by analogy)"], "adds_to_formation_energy_eV": 0.45}}, "structure": {"cell": {"a": 5.909, "c": 21.313}, "sites": [["K", "3a", 0, 0, 0], ["K", "6c", 0, 0, 0.4089], ["Ag", "9d", 0.5, 0, 0.5], ["As", "6c", 0, 0, 0.2557]], "relaxed_in": "r²SCAN+rVV10", "starting_structure": "a measured one from the Crystallography Open Database"}, "ground_state": {"method": "r²SCAN+rVV10", "program": "our DFT code", "energy_above_hull_meV_per_atom": 0, "magnetic_order": "none"}, "notes_on_the_results": {"notes": ["Aligned by the mean electrostatic potential, HSE06's valence-band top lies 0.26 eV below r²SCAN+rVV10's, and its conduction-band bottom 0.10 eV above r²SCAN+rVV10's, whose gap is 1.28 eV with the supercell's settings. Unless it is said below, a deep level stays put while those edges move, so its depth changes by that edge's shift.", "The level (+1/0) is shallow: no deeper state of its electron was found by a search that began in PBEsol, and a hydrogen-like model with a calculated band mass of 0.28 free-electron masses binds it by roughly 0.027 eV.", "At a charge of +1, it has 1 K at 2.82 Å, 3 Ag at 3.04 to 3.07 Å and 3 As at 3.33 to 3.37 Å, and one K atom has moved 1.4 Å away from it.", "From its element at 0 K, whatever else that would form, it costs 0.51 eV less."], "on_the_method": {"known_error": "This sort of defect wasn't checked systematically, but donors' levels deeper than 0.1 eV were 0.4 eV from measured ones on average, and anion vacancies' 0.6 eV; formation energies were 0.5 eV off for Schottky and Frenkel pairs, nearly all in halides, and a like calculation of neutral oxygen vacancies was 0.8 eV off."}}, "run_times": {"this_property": ["Our DFT code, r²SCAN single point, 2 runs (8 atoms): 6 s (50 k-points) and 6 s (196 k-points) on 4 vCPUs (AMD EPYC).", "Our DFT code, r²SCAN single point with band energies, 2 runs (8 atoms, 50 k-points): 4 s (bands at 12 k-points) and 7 s (bands at 48 k-points) on 4 vCPUs (AMD EPYC).", "Our DFT code, HSE06 single point with band energies (8 atoms, 108 k-points, bands at 2 k-points): 78 s on 16 vCPUs (AMD EPYC).", "Our DFT code, r²SCAN single point with band energies (8 atoms, 108 k-points, bands at 4 k-points): 8 s on 4 vCPUs (AMD EPYC).", "Our DFT code, r²SCAN DFPT Γ-point phonons, permittivity and Born charges with their ground state (8 atoms, 128 k-points, further k-points of its own for the field's response): 62 s on 16 vCPUs (AMD EPYC).", "pydefect, finite-size charge corrections, 6 runs: 2 to 3 s each on 4 vCPUs, summing to 16 s.", "Its runs, timed or not, include those on the perfect crystal, and any on an element, but not those behind its hull of competing phases."]}}